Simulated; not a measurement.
{"formula": "Ca2Al2O5", "space_group": "Ima2", "property": "quasiparticle band gap", "method": {"name": "G₀W₀ from r²SCAN, without phonons or spin–orbit coupling", "program": "dft", "known_error": "In our tests on 25 oxides such as SnO₂, CaO and LaAlO₃, G₀W₀ from r²SCAN missed 12 measured band gaps by 0.4 eV on average, either way, and lay 0.3 above 13 edges of absorption."}, "notes": ["Excitons absorb light below this gap: by some tens of meV in a covalent semiconductor, by up to several tenths of an eV in an oxide, and by 1 to 4 eV where molecular ions or separate groups, such as NO₂⁻ or VO₄³⁻, hold them.", "The DFT code gives the quasiparticle levels, and our own scripts extrapolate them in plane waves and k-points and interpolate them onto a denser mesh of k-points.", "The remaining notes are on the crystal's structure and ground state.", "The measured crystal that matches it was made under high pressure, and may be only metastable at normal pressure."], "caution": "Some of these results are doubtful; see the notes after them.", "values": {"band_gap_eV": 6.4, "gap_type": "direct, or nearly so", "valence_top_at": "Γ", "conduction_bottom_at": "Γ", "least_direct_gap_eV": 6.4, "numerical_error_eV": 0.1, "quasiparticle_weight_at_valence_top": 0.8, "quasiparticle_weight_at_conduction_bottom": 0.85, "gap_between_the_same_states_in_r²SCAN_eV": 4.34, "gap_between_the_same_states_with_bare_exchange_eV": 13.6}, "structure": {"cell": {"a": 14.376, "b": 5.403, "c": 5.227}, "sites": [["Ca", "8c", 0.1073, 0.0245, 0], ["Al", "4a", 0, 0, 0.4937], ["Al", "4b", 0.25, 0.5745, 0.043], ["O", "4b", 0.25, 0.6364, 0.3795], ["O", "8c", 0.0103, 0.7477, 0.2448], ["O", "8c", 0.1412, 0.0561, 0.4794]], "relaxed_in": "r²SCAN", "starting_structure": "a measured one from the Crystallography Open Database"}, "ground_state": {"method": "r²SCAN", "program": "dft", "energy_above_hull_meV_per_atom": 0, "band_gap_eV": 4.34, "magnetic_order": "none"}, "notes_on_the_results": {"notes": ["Other k-points, in another valley or along a flat band, lie so near an edge in energy that whether the gap is direct is too close to tell.", "On 32 k-points, with the screening and the empty bands cut off at 100 eV, G₀W₀'s gap is an unconverged 5.79 eV. Extrapolating the mesh, from 16 and 32 points, changes that by −0.01 eV. Extrapolating the basis, by runs with harder PAW files and cutoffs of up to 260 eV on a coarser mesh, and by a remainder that is fitted to higher cutoffs in small cells, changes it by +0.62 eV. The numerical error is about ±0.10 eV, mostly from the basis."]}, "run_times": {"this_property": ["G₀W₀@r²SCAN quasiparticle energies with their ground state, 4 runs (18 atoms): from 36 s (4 k-points, 517 bands, 100 eV screening cutoff) to 2.6 min (4 k-points, 1,049 bands, 165 eV screening cutoff) on 4 vCPUs (AMD EPYC), summing to 6.4 min.", "G₀W₀@r²SCAN quasiparticle energies with their ground state, 2 runs (18 atoms): 4.7 min (32 k-points, 517 bands, 100 eV screening cutoff) and 6.9 min (4 k-points, 2,005 bands, 260 eV screening cutoff) on 16 vCPUs (AMD EPYC).", "r²SCAN single point with band energies (18 atoms, 72 k-points, bands at 8 k-points): 9 s on 4 vCPUs (AMD EPYC).", "Together these used 3.5 vCPU-hours."]}}